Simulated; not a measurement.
{"material": "amorphous Hf₀.₈Ge₀.₂O₂ on Si₃Ge", "family": "amorphous insulators on silicon, germanium and other cubic channels", "design": {"channel": "Si3Ge", "host": "Hf", "guest": "Ge", "share": 0.2, "nitrogen": 0}, "what": "one periodic stack of amorphous Hf₀.₈Ge₀.₂O₂ and Si₃Ge(001), with two interfaces", "formula": "Hf32Ge32O96Si64", "method": "A stack is periodic, with two abrupt interfaces on Si₃Ge(001), and has no native oxide, interlayer, hydrogen or fixed charge. The insulator has just enough extra anions to take the electrons of the faces' cut bonds. The channel is an unstrained, ordered cell of eight atoms, and not a random alloy. The insulator was melted and quenched between the faces by the learned potential PET-MAD, with every mass set to 25 u, under restraints that keep the channel whole, its back bonds free of anions, the anions apart and the film unpolarised. Then r²SCAN relaxed it for up to about eight steps at one k-point, with the channel's inner planes held, and lined up the two sides by the potentials at their atoms. The insulator's edges are medians over 6 cells of the glass alone, which PET-MAD quenched and r²SCAN relaxed. They are from PBE0 with 1/ε∞ of exact exchange, in one snapshot of PET-MAD's zero-point and 300 K vibrations. The channel's edges are HSE06's at r²SCAN's lattice, with the valence edge raised as spin–orbit coupling raises r²SCAN's. The code is our DFT code, but for the channel's lattice and spin–orbit shift and the glass's ε∞, which are VASP's.", "check_against_measurements": {"summary": "This method failed its check, against internal photoemission from one group on 12 channels and photoemission from seven groups on silicon. Between channels, a change in the insulator's conduction edge over the channel's valence edge was 0.68 eV off (root mean square), where 0.5 was allowed and predicting no change gives 0.70. A change of insulator was 0.69 eV off for electrons, against 0.64, and 0.87 for holes, against 0.92. Without silica, both were about twice as far off as predicting no change. Against internal photoemission, the conduction edges of insulators other than silica lay 0.5 eV too low on silicon, on average, and 0.5 eV too high on germanium. Barriers for holes were 0.7 eV too high on average, and Al₂O₃'s and HfO₂'s on silicon 0.9 to 2.3 eV too high. Nine of the alloy channels weren't compared, SiGe among them. The channel's gap, which the barrier for electrons subtracts, is unchecked, as are the density, the permittivity and the bonds.", "properties": {}}, "caveats": ["The potential feels no long-range field, and it sets where the ions near the interface end up, and so the interface's dipole. Melting eight pairs again in r²SCAN moved their mean barriers by up to 0.7 eV, and the standard errors leave that out.", "A stack has a gap if r²SCAN gives it over 0.3 eV at its one k-point. The others are averaged in, and the mean is unsound if they are the majority.", "By our own rule, a cell is partly crystallised if its cations' strongest Bragg peak is over half a perfect crystal's. Glassy ones have 0.15 to 0.4 of it, and some lie between.", "The hybrid's gaps of these glasses can miss those of real films by about 2 eV either way. Silica's is 9.9 eV against a measured 8.9 (Afanas'ev and Stesmans, 2000)."], "against_photoemission": "This very pair wasn't compared. In the check's HfO₂ on Si, the insulator's conduction edge over the channel's valence edge is 0.65 eV below the median of 3 series of measurements (whose values span 0.1 eV), and the barrier for holes is 1.12 eV above the median of 6 series of measurements (whose values span 0.6 eV). In the check's Hf₀.₉Si₀.₁O₂ on Si, the insulator's conduction edge over the channel's valence edge is 0.25 eV below one group's measured value, and the barrier for holes is 0.63 eV above one group's measured value. This design may miss by another amount.", "this_stack": {"electron_barrier_ev": 2.015, "hole_barrier_ev": 3.139, "r2scan_gap_at_one_k_point_ev": 0.079}, "mean_of_all_stacks": {"electron_barrier_ev": 1.816, "hole_barrier_ev": 3.338, "percent_with_a_gap": 50.0}, "partly_crystallised": false, "strongest_bragg_peak_of_the_cations": 0.201, "mean_atom_of_the_channel_faces": {"bonds_to_insulator_anions": 2.0, "bonds_to_insulator_cations": 0.0, "bonds_along_the_face": 0.0, "share_with_under_four_bonds": 0.0}, "largest_force_left_ev_angstrom": 0.387, "quench_ps": 13.8, "structure_from_learned_potential": {"lattice_angstrom": [[10.99, 0.0, 0.0], [0.0, 10.99, 0.0], [0.0, 0.0, 31.418]], "sites_fractional": [["Si", 0.9798, 0.9819, 0.4394], ["Si", 0.2786, 0.2755, 0.4392], ["Si", 0.9899, 0.4814, 0.4321], ["Si", 0.2692, 0.7662, 0.4422], ["Si", 0.48, 0.9691, 0.4426], ["Si", 0.7795, 0.2652, 0.4397], ["Si", 0.4743, 0.4867, 0.4318], ["Si", 0.767, 0.7815, 0.4468], ["Ge", 0.1326, 0.3692, 0.3923], ["Si", 0.3812, 0.1226, 0.3986], ["Ge", 0.1249, 0.8716, 0.3973], ["Si", 0.3695, 0.6317, 0.3923], ["Ge", 0.6266, 0.3693, 0.3964], ["Si", 0.8767, 0.1216, 0.3946], ["Ge", 0.6218, 0.8675, 0.3972], ["Si", 0.8725, 0.6344, 0.3988], ["Si", 0.9995, 0.2465, 0.35], ["Ge", 0.2502, 0.0027, 0.3523], ["Si", 0.9992, 0.749, 0.3517], ["Ge", 0.2498, 0.5032, 0.3484], ["Si", 0.5013, 0.2453, 0.3515], ["Ge", 0.7463, 0.9987, 0.3513], ["Si", 0.5005, 0.7487, 0.3499], ["Ge", 0.7505, 0.5042, 0.3521], ["Si", 0.1236, 0.1264, 0.3061], ["Si", 0.3764, 0.3736, 0.3061], ["Si", 0.1236, 0.6264, 0.3061], ["Si", 0.3764, 0.8736, 0.3061], ["Si", 0.6236, 0.1264, 0.3061], ["Si", 0.8764, 0.3736, 0.3061], ["Si", 0.6236, 0.6264, 0.3061], ["Si", 0.8764, 0.8736, 0.3061], ["Si", 0.9986, 0.0014, 0.2633], ["Si", 0.2514, 0.2486, 0.2633], ["Si", 0.9986, 0.5014, 0.2633], ["Si", 0.2514, 0.7486, 0.2633], ["Si", 0.4986, 0.0014, 0.2633], ["Si", 0.7514, 0.2486, 0.2633], ["Si", 0.4986, 0.5014, 0.2633], ["Si", 0.7514, 0.7486, 0.2633], ["Ge", 0.1236, 0.3736, 0.2196], ["Si", 0.3764, 0.1264, 0.2196], ["Ge", 0.1236, 0.8736, 0.2196], ["Si", 0.3764, 0.6264, 0.2196], ["Ge", 0.6236, 0.3736, 0.2196], ["Si", 0.8764, 0.1264, 0.2196], ["Ge", 0.6236, 0.8736, 0.2196], ["Si", 0.8764, 0.6264, 0.2196], ["Si", 0.9986, 0.2486, 0.1749], ["Ge", 0.2514, 0.0014, 0.1749], ["Si", 0.9986, 0.7486, 0.1749], ["Ge", 0.2514, 0.5014, 0.1749], ["Si", 0.4986, 0.2486, 0.1749], ["Ge", 0.7514, 0.0014, 0.1749], ["Si", 0.4986, 0.7486, 0.1749], ["Ge", 0.7514, 0.5014, 0.1749], ["Si", 0.1236, 0.1264, 0.1312], ["Si", 0.3764, 0.3736, 0.1312], ["Si", 0.1236, 0.6264, 0.1312], ["Si", 0.3764, 0.8736, 0.1312], ["Si", 0.6236, 0.1264, 0.1312], ["Si", 0.8764, 0.3736, 0.1312], ["Si", 0.6236, 0.6264, 0.1312], ["Si", 0.8764, 0.8736, 0.1312], ["Si", 0.0014, 0.002, 0.0869], ["Si", 0.2555, 0.2472, 0.0864], ["Si", 0.0016, 0.5005, 0.092], ["Si", 0.2486, 0.7527, 0.0861], ["Si", 0.5047, 0.9972, 0.0852], ["Si", 0.7483, 0.2525, 0.0909], ["Si", 0.4933, 0.506, 0.0861], ["Si", 0.748, 0.7539, 0.0868], ["Ge", 0.123, 0.3792, 0.0474], ["Si", 0.3891, 0.1305, 0.0415], ["Ge", 0.1261, 0.8808, 0.0398], ["Si", 0.3709, 0.6325, 0.0396], ["Ge", 0.6265, 0.3775, 0.0471], ["Si", 0.8787, 0.1391, 0.0484], ["Ge", 0.6273, 0.8704, 0.0352], ["Si", 0.8871, 0.6306, 0.0508], ["Si", 0.9745, 0.2861, 0.0051], ["Ge", 0.275, 0.998, 0.9933], ["Si", 0.0071, 0.7346, 0.0011], ["Ge", 0.2139, 0.5204, 0.9966], ["Si", 0.5377, 0.2372, 0.9995], ["Ge", 0.7591, 0.0336, 0.9964], ["Si", 0.4699, 0.7661, 0.9902], ["Ge", 0.7724, 0.4982, 0.0065], ["O", 0.559, 0.9384, 0.5675], ["O", 0.4675, 0.6053, 0.5542], ["O", 0.7017, 0.727, 0.8004], ["O", 0.4755, 0.118, 0.9119], ["O", 0.0664, 0.4277, 0.6542], ["O", 0.1136, 0.9024, 0.6489], ["Ge", 0.6082, 0.3089, 0.578], ["O", 0.6804, 0.425, 0.5499], ["O", 0.8823, 0.3605, 0.7968], ["O", 0.3792, 0.8778, 0.9784], ["O", 0.1465, 0.158, 0.8698], ["Hf", 0.0539, 0.429, 0.8047], ["O", 0.7761, 0.5395, 0.4891], ["O", 0.1854, 0.7476, 0.5686], ["O", 0.2555, 0.006, 0.5408], ["O", 0.8949, 0.3663, 0.4443], ["O", 0.4655, 0.9223, 0.8592], ["O", 0.7497, 0.988, 0.8742], ["O", 0.5461, 0.1923, 0.5457], ["Hf", 0.0928, 0.8529, 0.8476], ["O", 0.3069, 0.5421, 0.6423], ["Hf", 0.084, 0.3784, 0.5875], ["O", 0.7232, 0.5921, 0.9662], ["O", 0.0116, 0.9668, 0.8915], ["O", 0.5286, 0.5657, 0.4696], ["O", 0.1964, 0.5154, 0.5634], ["O", 0.0421, 0.2155, 0.9675], ["O", 0.0822, 0.652, 0.6867], ["O", 0.9391, 0.0989, 0.8081], ["O", 0.8882, 0.4727, 0.7176], ["Ge", 0.8379, 0.6814, 0.8269], ["O", 0.6062, 0.5144, 0.7357], ["Hf", 0.1357, 0.1261, 0.5251], ["O", 0.9874, 0.4625, 0.8647], ["Hf", 0.0051, 0.1368, 0.9131], ["Ge", 0.5865, 0.071, 0.756], ["O", 0.5627, 0.5795, 0.6466], ["Hf", 0.8024, 0.8941, 0.6759], ["O", 0.4895, 0.3454, 0.6133], ["O", 0.6032, 0.313, 0.6971], ["Hf", 0.3283, 0.6366, 0.5894], ["Hf", 0.8926, 0.1318, 0.5878], ["O", 0.6685, 0.2466, 0.8557], ["O", 0.0364, 0.7211, 0.8924], ["Hf", 0.6322, 0.8643, 0.8482], ["O", 0.3233, 0.0371, 0.6258], ["Hf", 0.1305, 0.5644, 0.9005], ["O", 0.7066, 0.6838, 0.5721], ["Hf", 0.4934, 0.4587, 0.684], ["O", 0.949, 0.2781, 0.6213], ["Hf", 0.3598, 0.2176, 0.6299], ["O", 0.1994, 0.6993, 0.4806], ["Hf", 0.4929, 0.9337, 0.6253], ["O", 0.9635, 0.4958, 0.5586], ["O", 0.1271, 0.2693, 0.7904], ["O", 0.5632, 0.021, 0.4819], ["Hf", 0.0871, 0.6335, 0.5276], ["O", 0.4341, 0.7368, 0.7879], ["O", 0.6786, 0.4545, 0.8095], ["O", 0.9151, 0.7946, 0.9681], ["O", 0.2035, 0.456, 0.946], ["O", 0.2374, 0.0607, 0.9431], ["O", 0.6451, 0.1462, 0.9829], ["Hf", 0.5644, 0.5911, 0.7937], ["O", 0.1547, 0.9889, 0.8065], ["Ge", 0.0922, 0.1315, 0.815], ["O", 0.04, 0.0315, 0.577], ["Hf", 0.8681, 0.863, 0.9116], ["Hf", 0.2052, 0.9191, 0.5935], ["O", 0.0378, 0.0436, 0.4809], ["O", 0.3996, 0.5054, 0.8036], ["O", 0.8974, 0.8231, 0.8399], ["Hf", 0.8031, 0.3951, 0.8604], ["O", 0.4696, 0.4621, 0.887], ["O", 0.8312, 0.0501, 0.6413], ["Hf", 0.9329, 0.6451, 0.7253], ["O", 0.3769, 0.384, 0.4485], ["O", 0.7228, 0.2308, 0.6057], ["O", 0.2037, 0.7267, 0.8176], ["O", 0.3748, 0.8682, 0.4559], ["Hf", 0.3639, 0.7603, 0.8548], ["O", 0.7881, 0.586, 0.8676], ["Hf", 0.8105, 0.8257, 0.5547], ["O", 0.7625, 0.2504, 0.4906], ["Hf", 0.3262, 0.0669, 0.8867], ["O", 0.5384, 0.6826, 0.8573], ["O", 0.201, 0.4568, 0.8493], ["O", 0.7737, 0.0222, 0.5458], ["O", 0.816, 0.4965, 0.6378], ["O", 0.8442, 0.8114, 0.6183], ["O", 0.5041, 0.6892, 0.9492], ["Ge", 0.1112, 0.8152, 0.6929], ["O", 0.8317, 0.2723, 0.6955], ["Ge", 0.9043, 0.3869, 0.6645], ["O", 0.2327, 0.802, 0.7275], ["O", 0.8881, 0.2285, 0.8799], ["Ge", 0.357, 0.4221, 0.8494], ["O", 0.6963, 0.2022, 0.7708], ["O", 0.9397, 0.6185, 0.7895], ["O", 0.6651, 0.9871, 0.7991], ["Hf", 0.8616, 0.408, 0.5135], ["O", 0.384, 0.2638, 0.8571], ["O", 0.8809, 0.3868, 0.9859], ["Hf", 0.7381, 0.3706, 0.7511], ["O", 0.8703, 0.8882, 0.4535], ["O", 0.6842, 0.4179, 0.909], ["O", 0.0262, 0.5083, 0.4814], ["Ge", 0.6137, 0.052, 0.5336], ["Hf", 0.5375, 0.2877, 0.8997], ["O", 0.1024, 0.6386, 0.9784], ["O", 0.1448, 0.5216, 0.754], ["O", 0.2229, 0.2538, 0.5888], ["Hf", 0.6252, 0.5957, 0.5214], ["Hf", 0.209, 0.483, 0.6901], ["O", 0.9556, 0.7572, 0.5327], ["O", 0.3224, 0.329, 0.6796], ["O", 0.995, 0.2574, 0.5431], ["O", 0.3654, 0.551, 0.72], ["O", 0.7062, 0.0241, 0.7098], ["Hf", 0.6928, 0.1695, 0.669], ["O", 0.4882, 0.3201, 0.9619], ["O", 0.9624, 0.8421, 0.7151], ["O", 0.223, 0.2311, 0.4835], ["O", 0.8539, 0.0245, 0.9496], ["O", 0.7861, 0.7054, 0.6952], ["Hf", 0.6274, 0.5995, 0.9118], ["Hf", 0.2844, 0.6638, 0.764], ["O", 0.6305, 0.8442, 0.6533], ["O", 0.7089, 0.7672, 0.4953], ["O", 0.5277, 0.1109, 0.6455], ["O", 0.7071, 0.7784, 0.902], ["Hf", 0.7219, 0.6494, 0.6359], ["Hf", 0.7737, 0.1183, 0.8298], ["O", 0.2496, 0.8931, 0.8787], ["O", 0.2876, 0.6457, 0.8937], ["O", 0.3624, 0.8084, 0.6149]]}, "structure_after_r2scan": {"lattice_angstrom": [[10.99, 0.0, 0.0], [0.0, 10.99, 0.0], [0.0, 0.0, 31.418]], "sites_fractional": [["Si", 0.9777, 0.9836, 0.4401], ["Si", 0.2787, 0.2762, 0.4398], ["Si", 0.9868, 0.4791, 0.4315], ["Si", 0.2667, 0.7637, 0.441], ["Si", 0.4776, 0.9658, 0.4411], ["Si", 0.7774, 0.2637, 0.4385], ["Si", 0.4718, 0.4887, 0.4321], ["Si", 0.7673, 0.78, 0.4466], ["Ge", 0.132, 0.3683, 0.3925], ["Si", 0.3799, 0.1229, 0.3986], ["Ge", 0.1229, 0.8736, 0.3969], ["Si", 0.3672, 0.6307, 0.391], ["Ge", 0.6245, 0.3704, 0.3962], ["Si", 0.8753, 0.1205, 0.3937], ["Ge", 0.6216, 0.8653, 0.3965], ["Si", 0.8718, 0.634, 0.3988], ["Si", 0.9993, 0.2458, 0.3502], ["Ge", 0.2506, 0.0029, 0.3523], ["Si", 0.9984, 0.7487, 0.3518], ["Ge", 0.2486, 0.5014, 0.3481], ["Si", 0.5004, 0.2449, 0.3517], ["Ge", 0.746, 0.9974, 0.3509], ["Si", 0.4993, 0.7471, 0.3497], ["Ge", 0.7506, 0.5039, 0.3523], ["Si", 0.1236, 0.1264, 0.3061], ["Si", 0.3764, 0.3736, 0.3061], ["Si", 0.1236, 0.6264, 0.3061], ["Si", 0.3764, 0.8736, 0.3061], ["Si", 0.6236, 0.1264, 0.3061], ["Si", 0.8764, 0.3736, 0.3061], ["Si", 0.6236, 0.6264, 0.3061], ["Si", 0.8764, 0.8736, 0.3061], ["Si", 0.9986, 0.0014, 0.2633], ["Si", 0.2514, 0.2486, 0.2633], ["Si", 0.9986, 0.5014, 0.2633], ["Si", 0.2514, 0.7486, 0.2633], ["Si", 0.4986, 0.0014, 0.2633], ["Si", 0.7514, 0.2486, 0.2633], ["Si", 0.4986, 0.5014, 0.2633], ["Si", 0.7514, 0.7486, 0.2633], ["Ge", 0.1236, 0.3736, 0.2196], ["Si", 0.3764, 0.1264, 0.2196], ["Ge", 0.1236, 0.8736, 0.2196], ["Si", 0.3764, 0.6264, 0.2196], ["Ge", 0.6236, 0.3736, 0.2196], ["Si", 0.8764, 0.1264, 0.2196], ["Ge", 0.6236, 0.8736, 0.2196], ["Si", 0.8764, 0.6264, 0.2196], ["Si", 0.9986, 0.2486, 0.1749], ["Ge", 0.2514, 0.0014, 0.1749], ["Si", 0.9986, 0.7486, 0.1749], ["Ge", 0.2514, 0.5014, 0.1749], ["Si", 0.4986, 0.2486, 0.1749], ["Ge", 0.7514, 0.0014, 0.1749], ["Si", 0.4986, 0.7486, 0.1749], ["Ge", 0.7514, 0.5014, 0.1749], ["Si", 0.1236, 0.1264, 0.1312], ["Si", 0.3764, 0.3736, 0.1312], ["Si", 0.1236, 0.6264, 0.1312], ["Si", 0.3764, 0.8736, 0.1312], ["Si", 0.6236, 0.1264, 0.1312], ["Si", 0.8764, 0.3736, 0.1312], ["Si", 0.6236, 0.6264, 0.1312], ["Si", 0.8764, 0.8736, 0.1312], ["Si", 0.0019, 0.0012, 0.0876], ["Si", 0.2541, 0.246, 0.0871], ["Si", 0.0028, 0.4985, 0.092], ["Si", 0.2477, 0.7528, 0.0858], ["Si", 0.5018, 0.996, 0.0856], ["Si", 0.747, 0.2538, 0.0913], ["Si", 0.494, 0.5059, 0.087], ["Si", 0.7476, 0.7519, 0.0875], ["Ge", 0.1203, 0.372, 0.0472], ["Si", 0.3823, 0.127, 0.0416], ["Ge", 0.123, 0.8812, 0.0389], ["Si", 0.3705, 0.6286, 0.0403], ["Ge", 0.6241, 0.3777, 0.0467], ["Si", 0.8759, 0.1353, 0.05], ["Ge", 0.6209, 0.8631, 0.0365], ["Si", 0.8852, 0.6278, 0.0514], ["Si", 0.972, 0.2756, 0.0051], ["Ge", 0.2748, 0.9927, 0.9918], ["Si", 0.0078, 0.7292, 0.0024], ["Ge", 0.215, 0.5151, 0.9992], ["Si", 0.5293, 0.2353, 0.0016], ["Ge", 0.7436, 0.0285, 0.0037], ["Si", 0.4677, 0.759, 0.9904], ["Ge", 0.7768, 0.4915, 0.0074], ["O", 0.5582, 0.9329, 0.566], ["O", 0.4657, 0.5923, 0.5544], ["O", 0.71, 0.711, 0.8018], ["O", 0.4857, 0.0948, 0.9138], ["O", 0.063, 0.424, 0.6532], ["O", 0.108, 0.88, 0.6454], ["Ge", 0.6038, 0.3009, 0.575], ["O", 0.6774, 0.4191, 0.5484], ["O", 0.8898, 0.3386, 0.7955], ["O", 0.3792, 0.8719, 0.9774], ["O", 0.1637, 0.1424, 0.8661], ["Hf", 0.064, 0.4028, 0.8023], ["O", 0.7716, 0.5337, 0.4878], ["O", 0.1849, 0.7417, 0.5655], ["O", 0.253, 0.0011, 0.5389], ["O", 0.8913, 0.3648, 0.4419], ["O", 0.4688, 0.9079, 0.8547], ["O", 0.7466, 0.9787, 0.8733], ["O", 0.5462, 0.1853, 0.5415], ["Hf", 0.0963, 0.8335, 0.854], ["O", 0.2877, 0.5452, 0.6417], ["Hf", 0.0797, 0.3764, 0.5869], ["O", 0.7265, 0.5826, 0.9662], ["O", 0.01, 0.9534, 0.8972], ["O", 0.5244, 0.5733, 0.4685], ["O", 0.1933, 0.5091, 0.561], ["O", 0.0381, 0.204, 0.9672], ["O", 0.077, 0.6444, 0.6933], ["O", 0.9514, 0.0721, 0.8084], ["O", 0.8911, 0.4672, 0.7175], ["Ge", 0.8446, 0.6671, 0.8303], ["O", 0.6139, 0.5021, 0.7363], ["Hf", 0.1368, 0.1266, 0.5262], ["O", 0.9993, 0.44, 0.862], ["Hf", 0.0352, 0.1278, 0.9108], ["Ge", 0.5906, 0.0602, 0.757], ["O", 0.558, 0.566, 0.6476], ["Hf", 0.7967, 0.8883, 0.6747], ["O", 0.4807, 0.3353, 0.6079], ["O", 0.5958, 0.2975, 0.6978], ["Hf", 0.3239, 0.6294, 0.5883], ["Hf", 0.8908, 0.128, 0.5873], ["O", 0.6823, 0.2325, 0.856], ["O", 0.0639, 0.6873, 0.8897], ["Hf", 0.6371, 0.8499, 0.8464], ["O", 0.3173, 0.0305, 0.6243], ["Hf", 0.1491, 0.5323, 0.8961], ["O", 0.701, 0.6788, 0.5716], ["Hf", 0.4961, 0.4508, 0.6886], ["O", 0.9441, 0.2744, 0.6207], ["Hf", 0.3558, 0.2114, 0.6278], ["O", 0.1951, 0.6947, 0.4783], ["Hf", 0.4886, 0.9282, 0.6235], ["O", 0.9599, 0.4935, 0.5582], ["O", 0.1329, 0.2429, 0.7856], ["O", 0.5644, 0.0127, 0.48], ["Hf", 0.0846, 0.6291, 0.5267], ["O", 0.4302, 0.7051, 0.7872], ["O", 0.6931, 0.4418, 0.8101], ["O", 0.9223, 0.7797, 0.9655], ["O", 0.2046, 0.4477, 0.9486], ["O", 0.2367, 0.0544, 0.9405], ["O", 0.636, 0.1409, 0.9877], ["Hf", 0.5671, 0.5696, 0.7958], ["O", 0.1702, 0.9628, 0.8091], ["Ge", 0.106, 0.1057, 0.8121], ["O", 0.0396, 0.029, 0.5769], ["Hf", 0.8513, 0.8688, 0.9163], ["Hf", 0.202, 0.9121, 0.5915], ["O", 0.0355, 0.0459, 0.4813], ["O", 0.4238, 0.4557, 0.7991], ["O", 0.9018, 0.8074, 0.8461], ["Hf", 0.8121, 0.3785, 0.8618], ["O", 0.4748, 0.4304, 0.8835], ["O", 0.8286, 0.0449, 0.64], ["Hf", 0.9191, 0.6428, 0.7275], ["O", 0.3758, 0.3858, 0.449], ["O", 0.7181, 0.2244, 0.6035], ["O", 0.2052, 0.7155, 0.8166], ["O", 0.3728, 0.8649, 0.4546], ["Hf", 0.366, 0.7418, 0.8531], ["O", 0.7967, 0.5695, 0.8704], ["Hf", 0.8065, 0.8197, 0.5547], ["O", 0.7625, 0.2462, 0.4893], ["Hf", 0.3421, 0.0459, 0.8846], ["O", 0.5425, 0.665, 0.8563], ["O", 0.2156, 0.4212, 0.8455], ["O", 0.7732, 0.0164, 0.5443], ["O", 0.8114, 0.4931, 0.6379], ["O", 0.8389, 0.8055, 0.6178], ["O", 0.5065, 0.68, 0.95], ["Ge", 0.1032, 0.8087, 0.6927], ["O", 0.8268, 0.2677, 0.694], ["Ge", 0.9015, 0.3841, 0.6643], ["O", 0.229, 0.8069, 0.7259], ["O", 0.9043, 0.2089, 0.879], ["Ge", 0.371, 0.3822, 0.8445], ["O", 0.7029, 0.1879, 0.7712], ["O", 0.941, 0.6086, 0.7901], ["O", 0.6757, 0.9713, 0.7973], ["Hf", 0.8601, 0.4045, 0.5127], ["O", 0.3985, 0.2252, 0.8554], ["O", 0.8805, 0.3784, 0.9862], ["Hf", 0.7454, 0.3569, 0.7525], ["O", 0.8699, 0.8872, 0.4532], ["O", 0.6905, 0.4026, 0.9098], ["O", 0.0227, 0.5022, 0.4809], ["Ge", 0.6143, 0.0445, 0.5317], ["Hf", 0.5482, 0.2661, 0.9008], ["O", 0.1095, 0.6352, 0.9844], ["O", 0.1541, 0.5026, 0.7551], ["O", 0.2162, 0.2467, 0.5863], ["Hf", 0.6221, 0.5899, 0.5213], ["Hf", 0.208, 0.4705, 0.6904], ["O", 0.9512, 0.7511, 0.5325], ["O", 0.3217, 0.323, 0.6776], ["O", 0.9906, 0.2557, 0.5427], ["O", 0.3628, 0.5467, 0.7188], ["O", 0.6992, 0.0187, 0.7077], ["Hf", 0.6874, 0.1637, 0.6671], ["O", 0.487, 0.309, 0.9608], ["O", 0.9542, 0.8385, 0.7138], ["O", 0.2223, 0.2324, 0.484], ["O", 0.8234, 0.0073, 0.9557], ["O", 0.776, 0.7007, 0.6946], ["Hf", 0.6325, 0.5875, 0.9128], ["Hf", 0.2736, 0.6632, 0.7605], ["O", 0.6239, 0.8368, 0.6513], ["O", 0.7075, 0.7642, 0.4945], ["O", 0.523, 0.1063, 0.6422], ["O", 0.7045, 0.7661, 0.9019], ["Hf", 0.7133, 0.6435, 0.6356], ["Hf", 0.7858, 0.1042, 0.8287], ["O", 0.2574, 0.87, 0.8827], ["O", 0.3058, 0.6137, 0.8888], ["O", 0.3608, 0.8028, 0.6115]]}, "definitions": "The barrier for holes is the channel's valence edge less the insulator's, and that for electrons is the insulator's conduction edge less the channel's. By our own rule, the glass's valence edge passes over one filled level for every 20 anions, which in oxides usually puts it 0.2 to 0.7 eV under the highest, and with nitrogen can put it further. Its conduction edge passes over up to as many empty levels that are spread over fewer than ten atoms.", "run_times": ["r²SCAN and HSE06 on the channel's crystal in our DFT code (8 atoms): 120 s on 16 vCPUs (Intel Xeon).", "melt, quench and vibrations of the glass with PET-MAD, 6 runs (105 atoms): 1,122 to 1,193 s each on 4 vCPUs (Intel Xeon).", "r²SCAN relaxation of the glass in our DFT code, 6 runs (105 atoms): 299 to 1,637 s each on 16 vCPUs (Intel Xeon).", "levels of the glass in our DFT code, once with HSE06 and twice with dielectric-dependent PBE0, 6 runs (105 atoms): 559 to 3,301 s each on 16 vCPUs (Intel Xeon).", "melt and quench of the insulator on the channel with PET-MAD, 10 runs (224 atoms): 537 to 1,112 s each on 16 vCPUs (AMD EPYC, Intel Xeon).", "r²SCAN relaxation of the stack in our DFT code, 10 runs (224 atoms): 245 to 516 s each on 16 vCPUs (AMD EPYC, Intel Xeon)."]}